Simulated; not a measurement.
{"formula": "C13H11CoNO6", "space_group": "P-1", "property": "Bader charges", "method": {"name": "r²SCAN+rVV10, with Bader's analysis of the density", "program": "our DFT code", "known_error": "In our tests on over 100 crystals, our DFT code's and VASP's mean charges of an element differed by 0.01 e in the median, and by about 0.3 e at most, in perchlorates, where our DFT code's match a calculation with all the electrons."}, "notes": ["Sites are numbered by element in the order of the structure's list, and are given only where an element's atoms differ by 0.05 e or more.", "A Bader charge is not an oxidation state: in a salt it's usually smaller, and in an alloy it also counts how the atoms share the space.", "Our own script averages the atoms' charges, and gives any maximum of the density on a bond between two like atoms of a non-metal or metalloid to those atoms.", "The remaining notes are on the crystal's structure and ground state.", "Without a U, the gap in r²SCAN+rVV10 of a compound with moments on an open d shell can be several times too narrow.", "r²SCAN+rVV10 can choose the wrong magnetic order, or give one to a crystal that really has none."], "caution": "The crystal's structure or ground state is in some doubt; see the notes after the results.", "structure": {"cell": {"a": 7.066, "b": 10.108, "c": 9.887, "alpha": 112.49, "beta": 97.76, "gamma": 107.88}, "sites": [["N", "2i", 0.1391, 0.2308, 0.3157], ["H", "2i", 0.0448, 0.4117, 0.4031], ["H", "2i", 0.1415, 0.9961, 0.5914], ["H", "2i", 0.0911, 0.8752, 0.4226], ["H", "2i", 0.1078, 0.4144, 0.8258], ["H", "2i", 0.2552, 0.0598, 0.2468], ["H", "2i", 0.2828, 0.5305, 0.6637], ["H", "2i", 0.2899, 0.8936, 0.6755], ["H", "2i", 0.3972, 0.3426, 0.1848], ["H", "2i", 0.4684, 0.992, 0.832], ["H", "2i", 0.4504, 0.8027, 0.2632], ["H", "2i", 0.5088, 0.1646, 0.4975], ["Co", "2i", 0.0979, 0.8817, 0.882], ["C", "2i", 0.1523, 0.1892, 0.8957], ["C", "2i", 0.1502, 0.3614, 0.4306], ["C", "2i", 0.2005, 0.4598, 0.9422], ["C", "2i", 0.2202, 0.7193, 0.978], ["C", "2i", 0.241, 0.3605, -0.0037], ["C", "2i", 0.2681, 0.1644, 0.3422], ["C", "2i", 0.2857, 0.4275, 0.5746], ["C", "2i", 0.2741, 0.6188, 0.0392], ["C", "2i", 0.3641, 0.4214, 0.1452], ["C", "2i", 0.3919, 0.6787, 0.1894], ["C", "2i", 0.4083, 0.2232, 0.483], ["C", "2i", 0.4177, 0.3567, 0.6041], ["C", "2i", 0.4427, 0.5804, 0.2424], ["O", "2i", 0.107, 0.1387, 0.7547], ["O", "2i", 0.1096, 0.6602, 0.8429], ["O", "2i", 0.1274, 0.1037, 0.9667], ["O", "2i", 0.1893, 0.9229, 0.5228], ["O", "2i", 0.2777, 0.8656, 0.0627], ["O", "2i", 0.3367, 0.9011, 0.7772]], "relaxed_in": "r²SCAN+rVV10", "starting_structure": "a measured one from the Crystallography Open Database"}, "values": {"mean_charges_e": {"N": -1.36, "H": 0.29, "Co": 1.4, "C": 0.33, "O": -1.26}, "charges_of_unlike_sites_e": {"H1": 0.1, "H2": 0.63, "H3": 0.62, "H4": 0.1, "H5": 0.12, "H6": 0.1, "H7": 0.64, "H8": 0.08, "H9": 0.64, "H10": 0.08, "H11": 0.1, "C1": 1.7, "C2": 0.52, "C3": -0.02, "C4": 1.66, "C5": 0.0, "C6": 0.52, "C7": -0.02, "C8": -0.01, "C9": -0.02, "C10": -0.03, "C11": -0.01, "C12": -0.01, "C13": 0.01}, "mean_basin_volumes_Å3": {"N": 12.1, "H": 4.5, "Co": 9.9, "C": 9.2, "O": 16.5}}, "ground_state": {"method": "r²SCAN+rVV10", "program": "our DFT code", "energy_above_hull_meV_per_atom": 163, "magnetic_order": "ferromagnetic", "kind_of_order_is_decided_in_this_method": false}, "notes_on_the_results": {"notes": ["The basins leave out 2% of the cell, where the density is under 0.001 electrons per bohr³.", "The remaining notes are on the crystal's structure and ground state.", "Its volume ends 6% smaller than in the measured structure from which it began. The calculation leaves out thermal and zero-point expansion.", "The magnetic order is undecided, since the lowest states are too close to rank with confidence."]}, "run_times": {"this_property": ["Our DFT code, r²SCAN+rVV10 single point with Bader charges (64 atoms, 96 k-points, spin-polarised): 4.2 min on 16 vCPUs (AMD EPYC)."]}}